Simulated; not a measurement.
{"formula": "SrCaGa2Al2", "space_group": "P-3m1", "property": "Bader charges", "method": {"name": "r²SCAN, with Bader's analysis of the density", "program": "our DFT code", "known_error": "In our tests on over 100 crystals, our DFT code's and VASP's mean charges of an element differed by 0.01 e in the median, and by about 0.3 e at most, in perchlorates, where our DFT code's match a calculation with all the electrons."}, "notes": ["A Bader charge is not an oxidation state: in a salt it's usually smaller, and in an alloy it also counts how the atoms share the space.", "Our own script averages the atoms' charges, and gives any maximum of the density on a bond between two like atoms of a non-metal or metalloid to those atoms.", "Electrons between the atoms, as in an electride, count as an atom's unless the density has a maximum there."], "caution": "The crystal's structure or ground state is in some doubt; see the notes after the results.", "structure": {"cell": {"a": 4.374, "c": 9.08}, "sites": [["Sr", "1a", 0, 0, 0], ["Ca", "1b", 0, 0, 0.5], ["Ga", "2d", "1/3", "2/3", 0.264], ["Al", "2d", "1/3", "2/3", 0.7364]], "relaxed_in": "r²SCAN", "starting_structure": "a calculated one from the Alexandria database"}, "values": {"mean_charges_e": {"Sr": 1.37, "Ca": 1.4, "Ga": -2.09, "Al": 0.71}, "mean_basin_volumes_Å3": {"Sr": 21.1, "Ca": 15.2, "Ga": 37.7, "Al": 19.4}}, "ground_state": {"method": "r²SCAN", "program": "our DFT code", "energy_above_hull_meV_per_atom": 31, "magnetic_order": "ferrimagnetic"}, "notes_on_the_results": {"notes": ["The remaining notes are on the crystal's structure and ground state.", "DFT often gives a metal weak moments that the real one lacks, so this one's may not be real."]}, "run_times": {"this_property": ["Our DFT code, r²SCAN single point with Bader charges (6 atoms, 726 k-points, spin-polarised): 44 s on 4 vCPUs (AMD EPYC)."]}}